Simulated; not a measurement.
{"formula": "Bi2Te3", "space_group": "R-3m", "property": "a dopant's or impurity's charge states, levels and formation energy", "of": {"defect": "interstitial Ta"}, "series": ["Guests between the atoms in Bi2Te3 (R-3m)", "Ta between the atoms in different crystals"], "results": {"r²SCAN+rVV10": {"method": {"name": "r²SCAN+rVV10 supercell at one k-point, searched from several starting structures in PBEsol, corrected for its size, and set against HSE06's band edges, with the energies of the states that are stable or nearly so from a larger supercell of 95 atoms at four k-points", "program": "VASP 6.6.1 for the supercells and the alignment of the band edges, and our DFT code for the host's permittivities, gap in HSE06 and competing phases, with our own scripts for the search, the relaxations and the size correction", "known_error": "As it's run here, against 10 measured levels of interstitials (all in Si or Ge), this method was 0.08 eV off on average, or 7% of the gap (18% at worst), where guessing mid-gap is 27% off. Any that it didn't find in the gap (2) count as at its edge. That passed our mark. As it's run here, against 33 measured levels of 4d and 5d metals on a site (21 in Si or Ge), this method was 0.18 eV off on average, or 14% of the gap (35% at worst), and mostly too high, where guessing mid-gap is 26% off. Any that it didn't find in the gap (5) count as at its edge. That passed our mark. For impurities of all sorts it missed our pass mark in Ge, since it lacked over a fifth of the levels and it often mistook the change from one guest to another: 29 levels were 24% of the gap off on average, and mostly too high. The tests of the method as it's run here weren't blind: the calculation, and our rules for which values count, were refined after results on those cases had been seen, though nothing was fitted to them. Formation energies were checked only for 8 interstitial 3d metals in Si, and were 0.43 eV (16%) from measured ones on average, and mostly too low.", "formation_energies": "They are VASP's, all lowered by 0.03 eV, which is our DFT code's difference from it on single points at a charge of +3, each with its own elements. That is because VASP's PAW files here are lighter."}, "values": {"host_band_gap_in_HSE06_eV": 0.84, "stable_charges": [5, 4, 3, 2, 1, 0], "further_charges_may_be_stable": true, "transition_levels": [{"charges": "+5/+4", "above_valence_band_eV": 0.17, "below_conduction_band_eV": 0.68}, {"charges": "+4/+3", "above_valence_band_eV": 0.28, "below_conduction_band_eV": 0.56}, {"charges": "+3/+2", "above_valence_band_eV": 0.61, "below_conduction_band_eV": 0.24}, {"charges": "+2/+1", "above_valence_band_eV": 0.81, "below_conduction_band_eV": 0.03}, {"charges": "+1/0", "above_valence_band_eV": null, "below_conduction_band_eV": null}], "formation_energy_with_fermi_level_at_valence_band_top_eV": {"+5": 0.15, "+4": 0.32, "+3": 0.6, "+2": 1.21, "+1": 2.02, "0": null, "-1": 4.01}, "formation_energy_with_fermi_level_in_mid_gap_eV": 1.87, "growth_for_these_energies": {"favours_the_defect": "most", "chemical_potentials_from_elements_at_0_K_eV": {"Ta": -0.38}, "in_equilibrium_with": ["solid Bi₈Te₇ from the Materials Project", "solid TaTe₂ from the Materials Project"]}, "unpaired_electrons": {"+5": 0, "+4": 1, "+3": 2, "+2": null, "+1": 2}, "capture_of_a_carrier": {"check_of_the_relaxation_energy": {"method": "r²SCAN+rVV10 in VASP, on its own structures, corrected for each cell's size", "in_the_first_supercell_at_one_k_point_eV": 0.07, "in_95_atoms_with_four_k_points_eV": 0.08}, "charge_before": 4, "captures": "electron", "zero_phonon_line_eV": 0.56, "relaxation_energy_eV": 0.07, "mean_phonon_energy_meV": null, "huang_rhys_factor": null, "classical_barrier_to_nonradiative_capture_eV": null, "emission_peak_if_radiative_eV": 0.49, "emission_width_at_300_K_eV": 0.14}}, "bader_charges": {"method": "Bader's partition of r²SCAN+rVV10's density in our DFT code, on VASP's structures and spins, in units of e. They are usually much smaller than formal charges.", "by_the_cell's_charge": {"+5": {"guest": 1.53, "nearest_neighbours": [{"element": "Te", "count": 6, "mean_charge": -0.47, "in_the_perfect_crystal": -0.42}]}, "+4": {"guest": 1.45, "nearest_neighbours": [{"element": "Te", "count": 6, "mean_charge": -0.5, "in_the_perfect_crystal": -0.42}]}, "+3": {"guest": 1.3, "nearest_neighbours": [{"element": "Te", "count": 6, "mean_charge": -0.51, "in_the_perfect_crystal": -0.42}]}, "+2": {"guest": 1.16, "nearest_neighbours": [{"element": "Bi", "count": 1, "mean_charge": 0.66, "in_the_perfect_crystal": 0.74}, {"element": "Te", "count": 6, "mean_charge": -0.51, "in_the_perfect_crystal": -0.42}]}, "+1": {"guest": 1.14, "nearest_neighbours": [{"element": "Bi", "count": 1, "mean_charge": 0.42, "in_the_perfect_crystal": 0.74}, {"element": "Te", "count": 6, "mean_charge": -0.51, "in_the_perfect_crystal": -0.42}]}}}, "second_code": {"method": "Our DFT code repeated the stable states in r²SCAN+rVV10 as single points on VASP's structures and spins, with its own PAW files and its own energies of the elements. It then searched each for a lower electronic state, with the spin free and the atoms held. The structures, the band edges, any change in a larger supercell and any hydrogen-like estimate are taken from the first calculation, so those aren't checked.", "levels_above_valence_band": {"(+5/+4)": {"VASP_eV": 0.17, "dft_eV": 0.16, "difference_as_percent_of_the_gap": -0.8}, "(+4/+3)": {"VASP_eV": 0.28, "dft_eV": 0.29, "difference_as_percent_of_the_gap": 0.5}, "(+3/+2)": {"VASP_eV": 0.61, "dft_eV": 0.6, "difference_as_percent_of_the_gap": -0.4}, "(+2/+1)": {"VASP_eV": 0.81, "dft_eV": 0.81, "difference_as_percent_of_the_gap": -0.5}}, "formation_energy_from_the_elements_in_mid_gap": {"VASP_eV": 1.52, "dft_eV": 1.49, "difference_as_percent": -2.2}, "search_by_charge": {"+5": "It found no state more than 0.05 eV lower.", "+4": "It found no state more than 0.05 eV lower.", "+3": "It found no state more than 0.05 eV lower.", "+2": "It found no state more than 0.05 eV lower.", "+1": "It found no state more than 0.05 eV lower."}}, "g0w0": {"method": "Our DFT code ran G₀W₀ from r²SCAN, without spin–orbit coupling, on the host's own cell, with a k-mesh of 7×7×3, and on the defect's closed shells, with the supercell's 50 sites and one k-point. A closed shell's quasiparticle gives the level with the atoms held, and our own code corrects that for the cell's size, taking its charge as a point. VASP's energy of the relaxation that follows is added where an electron leaves, and subtracted where one arrives. A level that takes several electrons at once is the mean of its steps. These levels weren't converged in the cell's size or checked against measurements, and a d or f level can depend strongly on the functional from which G₀W₀ starts.", "host's_gap_eV": 0.81, "levels": {"(+5/+4)": {"r²SCAN+rVV10's_level_as_percent_of_HSE06's_gap": 20, "G₀W₀'s_level_above_its_valence_band_eV": 0.24, "as_percent_of_its_gap": 29, "steps": [{"from_charge": 5, "to_charge": 4, "G₀W₀'s_level_with_the_atoms_held_eV": 0.33, "r²SCAN+rVV10's_relaxation_energy_eV": 0.2, "change_in_a_larger_supercell_eV": 0.11}]}}}}, "HSE06": {"method": {"name": "HSE06 supercell at one k-point, with the atoms relaxed from where r²SCAN+rVV10 left them after a search in PBEsol, and corrected for its size, with r²SCAN+rVV10's changes of energy in a larger supercell of 95 atoms at four k-points", "program": "Our DFT code, after the semilocal runs in VASP 6.6.1, with our own scripts for the search, the relaxations and the size correction", "known_error": "As it's run here, against 9 measured levels of interstitials (all in Si or Ge), this method was 0.13 eV off on average, or 12% of the gap (28% at worst), where guessing mid-gap is 26% off. Any that it didn't find in the gap (2) count as at its edge. That missed our pass mark, since it lacked over a fifth of the levels. It gave no value for 1 more. As it's run here, against 33 measured levels of 4d and 5d metals on a site (21 in Si or Ge), this method was 0.12 eV off on average, or 10% of the gap (32% at worst), and mostly too high, where guessing mid-gap is 26% off. Any that it didn't find in the gap (6) count as at its edge. That passed our mark. For impurities of all sorts it missed our pass mark in Ge, since it lacked over a fifth of the levels and it often mistook the change from one guest to another: 30 levels were 24% of the gap off on average, and mostly too high. The tests of the method as it's run here weren't blind: the calculation, and our rules for which values count, were refined after results on those cases had been seen, though nothing was fitted to them."}, "values": {"host_band_gap_eV": 0.86, "stable_charges": [5, 4, 3, 2, 1, 0], "further_charges_may_be_stable": true, "transition_levels": [{"charges": "+5/+4", "above_valence_band_eV": 0.16, "below_conduction_band_eV": 0.7}, {"charges": "+4/+3", "above_valence_band_eV": 0.3, "below_conduction_band_eV": 0.56}, {"charges": "+3/+2", "above_valence_band_eV": 0.64, "below_conduction_band_eV": 0.22}, {"charges": "+2/+1", "above_valence_band_eV": 0.82, "below_conduction_band_eV": 0.05}, {"charges": "+1/0", "above_valence_band_eV": null, "below_conduction_band_eV": null}], "capture_of_a_carrier": {"check_of_the_relaxation_energy": {"method": "r²SCAN+rVV10 in VASP, on its own structures, corrected for each cell's size", "in_the_first_supercell_at_one_k_point_eV": 0.07, "in_95_atoms_with_four_k_points_eV": 0.08}, "charge_before": 4, "captures": "electron", "zero_phonon_line_eV": 0.56, "relaxation_energy_eV": 0.08, "mean_phonon_energy_meV": null, "huang_rhys_factor": null, "classical_barrier_to_nonradiative_capture_eV": null, "emission_peak_if_radiative_eV": 0.49, "emission_width_at_300_K_eV": 0.15}}}, "DD-RSH-CAM": {"method": {"name": "DD-RSH-CAM supercell at one k-point, with the atoms relaxed from where r²SCAN+rVV10 left them after a search in PBEsol, and corrected for its size, with r²SCAN+rVV10's changes of energy in a larger supercell of 95 atoms at four k-points", "program": "Our DFT code, after the semilocal runs in VASP 6.6.1, with our own scripts for the search, the relaxations and the size correction", "known_error": "As it's run here, against 9 measured levels of interstitials (all in Si or Ge), this method was 0.23 eV off on average, or 20% of the gap (54% at worst), and mostly too high, where guessing mid-gap is 26% off. Any that it didn't find in the gap (2) count as at its edge. That missed our pass mark, since it lacked over a fifth of the levels. It gave no value for 1 more. As it's run here, against 31 measured levels of 4d and 5d metals on a site (21 in Si or Ge), this method was 0.17 eV off on average, or 13% of the gap (32% at worst), and mostly too high, where guessing mid-gap is 25% off. Any that it didn't find in the gap (6) count as at its edge. That passed our mark. It gave no value for 2 more. For impurities of all sorts it missed our pass mark in Ge, since it lacked over a fifth of the levels and it often mistook the change from one guest to another: 30 levels were 23% of the gap off on average, and mostly too high. The tests of the method as it's run here weren't blind: the calculation, and our rules for which values count, were refined after results on those cases had been seen, though nothing was fitted to them."}, "values": {"host_band_gap_eV": 0.7, "stable_charges": [4, 3, 2, 1, 0], "further_charges_may_be_stable": true, "transition_levels": [{"charges": "+4/+3", "above_valence_band_eV": 0.13, "below_conduction_band_eV": 0.56}, {"charges": "+3/+2", "above_valence_band_eV": 0.45, "below_conduction_band_eV": 0.24}, {"charges": "+2/+1", "above_valence_band_eV": 0.68, "below_conduction_band_eV": 0.02}, {"charges": "+1/0", "above_valence_band_eV": null, "below_conduction_band_eV": null}], "capture_of_a_carrier": {"check_of_the_relaxation_energy": {"method": "r²SCAN+rVV10 in VASP, on its own structures, corrected for each cell's size", "in_the_first_supercell_at_one_k_point_eV": 0.27, "in_95_atoms_with_four_k_points_eV": 0.24}, "charge_before": 2, "captures": "hole", "zero_phonon_line_eV": 0.45, "relaxation_energy_eV": 0.28, "mean_phonon_energy_meV": 7, "huang_rhys_factor": 38.1, "classical_barrier_to_nonradiative_capture_eV": 0.03, "emission_peak_if_radiative_eV": null, "emission_width_at_300_K_eV": null}}}}, "agreement": "The functionals r²SCAN+rVV10, HSE06 and DD-RSH-CAM agree that this defect can turn positive (a donor level), but not on its charges: in r²SCAN+rVV10 and HSE06 it is stable at a charge of +5, +4, +3, +2, +1 and 0; in DD-RSH-CAM at +4, +3, +2, +1 and 0. A level counts here however deep it is, and needn't dope the crystal. Further charges may be stable in each. Of the levels that can be compared, (+4/+3) differs most: r²SCAN+rVV10, HSE06 and DD-RSH-CAM put it 33%, 35% and 19% of the way up their gaps, and differ by 16% of the gap. Levels that aren't settled in r²SCAN+rVV10, HSE06 and DD-RSH-CAM are left out of this comparison, and may differ more. These results aren't independent: the hybrids start from r²SCAN+rVV10's structures and spins, or from each other's, and try no other charge, and r²SCAN+rVV10 takes HSE06's band edges.", "formation_energy_from_the_elements_in_mid_gap": {"about": "The guest comes from its element at 0 K, and any atom that it replaces returns to its own, so no compound limits their chemical potentials. The Fermi level is in the middle of HSE06's gap, and each method has its own lowest charge there. The elements have r²SCAN's structures and magnetic orders in each method, but for weak moments and moves worth under 0.05 eV, and any change that r²SCAN found in a larger supercell is added in each. Unless it's noted otherwise, the r²SCAN and rev-vdW-DF2 values are VASP's, shifted by our DFT code's difference from it on single points in r²SCAN. The HSE06 value comes from the same code and supercells as its levels, with no dispersion forces. The rev-vdW-DF2 value comes from single points in VASP on r²SCAN's structures and spins, at each charge within 0.5 eV of the lowest in r²SCAN. HSE06's and rev-vdW-DF2's formation energies haven't been checked against measurements. HSE06's value rests on elemental Ta, and a hybrid is poorly suited to a metal with partly filled d bands.", "r²SCAN+rVV10": {"program": "VASP, shifted towards our DFT code", "charge": 3, "energy_eV": 1.49}, "HSE06": {"program": "our DFT code", "charge": 3, "energy_eV": 1.28, "by_charge_with_fermi_level_at_valence_band_top_eV": {"+5": -0.48, "+4": -0.31, "+3": -0.01, "+2": 0.63, "+1": 1.45}}, "rev-vdW-DF2": {"program": "VASP, shifted towards our DFT code", "charge": 3, "energy_eV": 1.76}, "agreement": {"on_the_sign": "they agree", "spread_eV": 0.48, "spread_as_percent_of_the_mean_size": 32}}, "explaining_quantities": {"about": "These are for the first supercell, and the charges that came out stable, except those whose energy is only an estimate. Each functional relaxes from the last one's structure, and stops once it's predicted to gain under 8 meV more (16 in r²SCAN, after its first step), so distances may be a few hundredths of an Å off its own minimum, or still the last one's. One k-point can split bonds that should be equal, by as much as 6% for a soft centre in a narrow gap, and so a splitting of that size doesn't show a real distortion. A guest's move off its site may be false too. Orbitals are Kohn–Sham ones at the supercell's one k-point, which misses the band edges, and count from that functional's own valence-band top with no correction for the cell's charge, so they aren't transition levels. The nearest atoms needn't all be bonded.", "host_band_edges_on_r²SCAN+rVV10's_structure_with_the_mean_potentials_aligned": {"r²SCAN+rVV10": {"valence_band_top_eV": 0.0, "conduction_band_bottom_eV": 0.66}, "HSE06": {"valence_band_top_eV": -0.18, "conduction_band_bottom_eV": 0.66}}, "host_static_permittivity_in_r²SCAN_principal_values": [23.5, 102.9, 102.9], "r²SCAN+rVV10": {"moments_and_shares": "within VASP's atomic spheres", "by_charge": {"+5": {"nearest_atoms_Å": {"Te": [2.7, 2.73, 2.8, 2.83, 2.87, 3.09]}, "largest_move_of_a_host_atom_Å": 0.46, "the_cell's_moment_μB": 0, "highest_filled_orbital": {"eV": -0.37, "percent_on_the_guest": 2}, "lowest_empty_orbital": {"eV": 0.29, "percent_on_the_guest": 47}}, "+4": {"nearest_atoms_Å": {"Te": [2.81, 2.82, 2.83, 2.83, 2.86, 2.88]}, "largest_move_of_a_host_atom_Å": 0.39, "the_cell's_moment_μB": 1, "moment_on_the_guest_μB": 0.59, "highest_filled_orbital": {"eV": -0.12, "percent_on_the_guest": 50}, "lowest_empty_orbital": {"eV": 0.45, "percent_on_the_guest": 55}}, "+3": {"nearest_atoms_Å": {"Te": [2.84, 2.84, 2.85, 2.85, 2.89, 2.89], "Bi": [3.5, 3.5]}, "largest_move_of_a_host_atom_Å": 0.34, "the_cell's_moment_μB": 2, "moment_on_the_guest_μB": 1.07, "highest_filled_orbital": {"eV": 0.18, "percent_on_the_guest": 55}, "lowest_empty_orbital": {"eV": 0.79, "percent_on_the_guest": 54}}, "+2": {"is_settled": false, "nearest_atoms_Å": {"Te": [2.83, 2.85, 2.87, 2.91, 2.94, 2.96], "Bi": [3.14]}, "largest_move_of_a_host_atom_Å": 0.26, "the_cell's_moment_μB": 3, "moment_on_the_guest_μB": 1.4, "highest_filled_orbital": {"eV": 0.32, "percent_on_the_guest": 55}, "lowest_empty_orbital": {"eV": 0.84, "percent_on_the_guest": 20}}, "+1": {"nearest_atoms_Å": {"Te": [2.77, 2.86, 2.9, 2.93, 2.94, 3.08], "Bi": [2.89]}, "largest_move_of_a_host_atom_Å": 0.35, "the_cell's_moment_μB": 2, "moment_on_the_guest_μB": 0.99, "highest_filled_orbital": {"eV": 0.42, "percent_on_the_guest": 55}, "lowest_empty_orbital": {"eV": 0.93, "percent_on_the_guest": 18}}}}, "HSE06": {"moments_and_shares": "Hirshfeld's and Voronoi's, in our DFT code", "by_charge": {"+5": {"nearest_atoms_Å": {"Te": [2.69, 2.72, 2.8, 2.82, 2.86, 3.07]}, "largest_move_of_a_host_atom_Å": 0.46, "the_cell's_moment_μB": 0, "highest_filled_orbital": {"eV": -0.34, "percent_on_the_guest": 2}, "lowest_empty_orbital": {"eV": 0.65, "percent_on_the_guest": 34}}, "+4": {"nearest_atoms_Å": {"Te": [2.8, 2.81, 2.81, 2.81, 2.84, 2.86]}, "largest_move_of_a_host_atom_Å": 0.37, "the_cell's_moment_μB": 1, "moment_on_the_guest_μB": 0.69, "highest_filled_orbital": {"eV": -0.16, "percent_on_the_guest": 36}, "lowest_empty_orbital": {"eV": 0.83, "percent_on_the_guest": 39}}, "+3": {"nearest_atoms_Å": {"Te": [2.83, 2.83, 2.84, 2.84, 2.87, 2.88], "Bi": [3.5, 3.5]}, "largest_move_of_a_host_atom_Å": 0.33, "the_cell's_moment_μB": 2, "moment_on_the_guest_μB": 1.3, "highest_filled_orbital": {"eV": 0.18, "percent_on_the_guest": 41}, "lowest_empty_orbital": {"eV": 1.15, "percent_on_the_guest": 19}}, "+2": {"nearest_atoms_Å": {"Te": [2.83, 2.85, 2.86, 2.9, 2.93, 2.94], "Bi": [3.14]}, "largest_move_of_a_host_atom_Å": 0.23, "the_cell's_moment_μB": 3, "moment_on_the_guest_μB": 1.73, "highest_filled_orbital": {"eV": 0.32, "percent_on_the_guest": 45}, "lowest_empty_orbital": {"eV": 1.17, "percent_on_the_guest": 14}}, "+1": {"nearest_atoms_Å": {"Te": [2.78, 2.86, 2.9, 2.92, 2.93, 3.08], "Bi": [2.85]}, "largest_move_of_a_host_atom_Å": 0.41, "the_cell's_moment_μB": 2, "moment_on_the_guest_μB": 1.25, "highest_filled_orbital": {"eV": 0.41, "percent_on_the_guest": 44}, "lowest_empty_orbital": {"eV": 1.24, "percent_on_the_guest": 13}}}}, "DD-RSH-CAM": {"moments_and_shares": "Hirshfeld's and Voronoi's, in our DFT code", "by_charge": {"+4": {"nearest_atoms_Å": {"Te": [2.81, 2.81, 2.82, 2.82, 2.85, 2.87]}, "largest_move_of_a_host_atom_Å": 0.37, "the_cell's_moment_μB": 1, "moment_on_the_guest_μB": 0.7, "highest_filled_orbital": {"eV": -0.24, "percent_on_the_guest": 33}, "lowest_empty_orbital": {"eV": 0.6, "percent_on_the_guest": 39}}, "+3": {"nearest_atoms_Å": {"Te": [2.83, 2.83, 2.84, 2.84, 2.88, 2.88], "Bi": [3.49, 3.49]}, "largest_move_of_a_host_atom_Å": 0.33, "the_cell's_moment_μB": 2, "moment_on_the_guest_μB": 1.29, "highest_filled_orbital": {"eV": 0.07, "percent_on_the_guest": 41}, "lowest_empty_orbital": {"eV": 0.92, "percent_on_the_guest": 20}}, "+2": {"nearest_atoms_Å": {"Te": [2.83, 2.85, 2.86, 2.9, 2.93, 2.94], "Bi": [3.14]}, "largest_move_of_a_host_atom_Å": 0.23, "the_cell's_moment_μB": 3, "moment_on_the_guest_μB": 1.71, "highest_filled_orbital": {"eV": 0.21, "percent_on_the_guest": 43}, "lowest_empty_orbital": {"eV": 0.94, "percent_on_the_guest": 16}}, "+1": {"nearest_atoms_Å": {"Te": [2.78, 2.86, 2.89, 2.92, 2.93, 3.07], "Bi": [2.87]}, "largest_move_of_a_host_atom_Å": 0.38, "the_cell's_moment_μB": 2, "moment_on_the_guest_μB": 1.23, "highest_filled_orbital": {"eV": 0.31, "percent_on_the_guest": 43}, "lowest_empty_orbital": {"eV": 1.03, "percent_on_the_guest": 14}}}}}, "structure": {"host": {"relaxed_in": "r²SCAN+rVV10", "relaxed_by": "our DFT code", "cell": {"a": 4.395, "c": 31.38}, "sites": [["Bi", "6c", 0, 0, 0.3984], ["Te", "3a", 0, 0, 0], ["Te", "6c", 0, 0, 0.2137]], "starting_structure": "a measured one from the Crystallography Open Database"}, "defect_in_r²SCAN+rVV10": {"supercell_vectors_Å": [[-10.987, 3.806, 0.0], [-2.197, 6.344, -10.46], [-2.197, -8.881, -10.46]], "the_16_nearest_atoms_from_the_guest_by_charge_Å": {"+5": [["Te", -2.15, -1.08, -1.23], ["Te", 2.18, -1.1, -1.23], ["Te", 0.09, -2.24, 1.67], ["Te", 0.11, 2.49, -1.34], ["Te", -1.87, 1.38, 1.69], ["Te", 2.25, 1.36, 1.63], ["Bi", 0.08, 0.13, -3.44], ["Bi", 0.21, 0.21, 3.7], ["Te", 0.07, -5.0, -1.21], ["Te", -4.33, -2.39, 1.53], ["Bi", -2.07, -3.78, -2.97], ["Te", -4.35, 2.66, -1.23], ["Bi", -4.26, 0.06, 3.25], ["Te", 4.56, -2.39, 1.56], ["Te", 4.53, 2.67, -1.16], ["Bi", 4.54, 0.25, -2.92]], "+4": [["Te", 0.01, 2.36, -1.53], ["Te", 0.01, -2.36, 1.55], ["Te", -2.01, 1.25, 1.54], ["Te", 2.04, -1.25, -1.52], ["Te", -2.18, -1.2, -1.42], ["Te", 2.18, 1.2, 1.44], ["Bi", -0.04, -0.07, -3.54], ["Bi", 0.07, 0.07, 3.55], ["Te", -4.42, -2.52, 1.35], ["Te", 4.44, 2.52, -1.33], ["Te", -4.43, 2.53, -1.39], ["Te", 4.45, -2.52, 1.4], ["Te", -0.01, -5.12, -1.36], ["Te", 0.03, 5.12, 1.38], ["Bi", -2.16, -3.83, -3.09], ["Bi", -4.41, -0.09, 3.08]], "+3": [["Te", -0.01, 2.38, -1.54], ["Te", 0.01, -2.38, 1.55], ["Te", -2.05, 1.25, 1.53], ["Te", 2.06, -1.25, -1.53], ["Te", -2.19, -1.22, -1.43], ["Te", 2.19, 1.22, 1.44], ["Bi", -0.07, -0.07, -3.5], ["Bi", 0.07, 0.07, 3.5], ["Te", -4.43, -2.51, 1.35], ["Te", 4.44, 2.5, -1.34], ["Te", -4.44, 2.51, -1.4], ["Te", 0.02, 5.11, 1.38], ["Te", 4.44, -2.52, 1.41], ["Te", -0.02, -5.12, -1.38], ["Bi", 2.18, 3.83, 3.13], ["Bi", -2.17, -3.84, -3.13]], "+2, not settled": [["Te", -0.01, 2.57, -1.17], ["Te", -2.23, -1.32, -1.19], ["Te", 2.18, -1.36, -1.28], ["Te", -2.03, 1.21, 1.71], ["Te", 0.04, -2.4, 1.71], ["Te", 2.18, 1.21, 1.59], ["Bi", 0.01, -0.1, -3.14], ["Bi", 0.08, 0.01, 3.62], ["Te", -4.41, 2.47, -1.2], ["Te", 4.42, 2.46, -1.16], ["Te", -0.01, -5.14, -1.21], ["Bi", -2.22, 3.74, -2.99], ["Bi", 2.3, 3.79, -2.93], ["Bi", 4.44, 0.02, -2.93], ["Te", -4.41, -2.53, 1.6], ["Bi", -4.43, 0.04, -2.99]], "+1": [["Te", -0.02, 2.64, -0.86], ["Te", -2.25, -1.45, -1.0], ["Bi", 0.07, -0.3, -2.87], ["Te", 2.24, -1.53, -1.04], ["Te", -2.01, 1.1, 1.83], ["Te", 2.16, 1.1, 1.66], ["Te", 0.05, -2.49, 1.81], ["Bi", 0.09, -0.07, 3.7], ["Bi", -2.18, 3.63, -2.83], ["Te", 4.4, 2.35, -1.04], ["Te", -4.4, 2.36, -1.05], ["Bi", 2.25, 3.69, -2.77], ["Bi", -4.39, -0.08, -2.84], ["Bi", 4.43, -0.11, -2.78], ["Te", 0.0, -5.24, -1.09], ["Bi", -2.17, -3.98, -2.86]]}}}, "notes": {"on all the methods": ["Charges from +5 to −3 were calculated, in a supercell of 50 atoms whose images lie 11.6 Å apart. There, at one mean-value k-point, away from Γ, VASP relaxed 257 defect structures with PBEsol, and then, with r²SCAN+rVV10, the best at each charge that the defect held. A relaxation stops, often at its first step in the second functional, once it is predicted to gain under 4 meV more in the first or 8 meV in the second (16 after its first step), and that gain is counted. One that runs out of steps may have up to 50 meV left. The size correction (after Kumagai and Oba) uses a static permittivity of 23 to 103 by axis. Of the structures in PBEsol, 192 began from random places, at charges of +5, +4, +3, +2, +1, 0, −1 and −3. An earlier best structure at each such charge was also relaxed further in PBEsol, towards a tolerance of 0.2 meV. Where PBEsol left other forms near the best there, the lowest few were relaxed in r²SCAN+rVV10 too. Last, ten in PBEsol began from the best structure of a nearby charge. That stage, with its finds carried to nearby charges, lowered the first supercell's own state by 0.15 eV at −1 and 0.08 eV at −2. Since the first supercell's size can decide between close structures, one more of them, at a charge of +2, was relaxed in r²SCAN+rVV10 in a larger one too. No clearly lower state came of that.", "Only its likeliest places and some random ones were calculated, so a lower one may have been missed.", "A guest that takes a host atom's site, and leaves that atom between the others, can count as this defect too, but the search often misses such forms. The values aren't compared with those of the two as separate defects, which may cost less.", "Only the nearest neighbours are listed, so longer bonds may be left out.", "Every value leaves out spin–orbit coupling, which in r²SCAN+rVV10 narrows the host's gap by 0.60 eV (88%). It is strong in the 5d shell of Ta, so any level or spin that involves that shell is less sure.", "The host was relaxed with its symmetry kept. On a coarser k-mesh that both codes took, VASP's gap with the supercell's PAW files differs from our DFT code's in HSE06 by −0.060 eV (−7.1%), and in DD-RSH-CAM by −0.023 eV (−3.4%). The conduction-band bottom is set by our DFT code's gap, so depths below it from VASP's cells would change by as much against VASP's own.", "DD-RSH-CAM's share of exact exchange comes from the electronic permittivity in r²SCAN, and wasn't made self-consistent. Fitted to the screening in the random-phase approximation on r²SCAN's bands, its inverse range is 1.16 Å⁻¹.", "Spin–orbit coupling closes the host's gap in r²SCAN, or nearly does, and may invert its bands, so that gap's change may understate how far the edges move.", "The search can still miss a lower structure. In 91 settled defects of a random sample, twelve further random starting structures at each charge that they held lowered the least energy at some Fermi level by over 0.1 eV in 11, in r²SCAN's first supercell. The median of those falls was 0.4 eV (17% of the gap), and the largest 1.9 eV. Counting unstable charges too, 27 of 424 states fell by over 0.1 eV. This record's search had one more round than was tested there, and how often that still misses a structure wasn't measured.", "At a charge of −1 and −2, the search's last stage replaced its earlier state, for a gain of under 0.5 eV. That earlier state could still be the lower in a larger supercell or a hybrid.", "To scale any error here, 0.1 eV is 12% of this crystal's gap in HSE06. The tests and other runs of ours that the methods' notes cite mostly used earlier builds of the programs."], "on r²SCAN+rVV10": ["Aligned by the mean electrostatic potential, HSE06's valence-band top lies 0.18 eV below r²SCAN+rVV10's, and its conduction-band bottom level with r²SCAN+rVV10's, whose gap is 0.66 eV with the supercell's settings. Unless it is said below, a deep level stays put while those edges move, so its depth changes by that edge's shift.", "With r²SCAN+rVV10, VASP also relaxed the states that are stable or nearly so in a larger supercell, of 95 atoms whose images lie 15.2 Å apart, and corrected them likewise. That changed their energies by +0.04 eV at +5, +0.15 eV at +4, +0.05 eV at +3, −0.05 eV at +2, +0.09 eV at +1 and +0.07 eV at 0. In that cell they and the perfect crystal were last relaxed with four k-points in place of one, which by itself changed their energies by up to 0.19 eV. The results include those changes, while the structures and the relaxation that follows a capture are the first cell's. Any other charge takes the change of the nearest one that was repeated. Counting from the valence-band top, the first cell alone gave (+5/+4) at 0.06 eV; (+4/+3) at 0.39 eV; (+3/+1) at 0.69 eV; (+1/0) not settled. A still larger cell might move (+5/+4), (+4/+3) and (+2/+1) by up to as much again, either way.", "The level (+1/0) isn't given: a further electron may well be held like the one before it, but this method can't show how deeply. It isn't known whether the defect can turn negative.", "At a charge of +3, with two unpaired electrons and 67% of the atoms' spin on one Ta, it has 6 Te at 2.84 to 2.89 Å. At a charge of +2, with three unpaired electrons and 68% of the atoms' spin on one Ta, it has 6 Te at 2.83 to 2.96 Å and 1 Bi at 3.14 Å. At a charge of +4, with one unpaired electron and 64% of the atoms' spin on one Ta, it has 6 Te at 2.81 to 2.88 Å. At a charge of +1, with two unpaired electrons and 60% of the atoms' spin on one Ta, it has 6 Te at 2.77 to 3.08 Å and 1 Bi at 2.89 Å. At a charge of +5, it has 6 Te at 2.70 to 3.09 Å.", "At a charge of −1 it or the atoms near it can rearrange, but the best such structure that was found misses being stable by 0.31 eV where it comes nearest: it has 4 Te at 2.64 to 2.87 Å and 3 Bi at 2.93 to 3.08 Å, and one Te atom has moved 0.7 Å off its site.", "From its element at 0 K, whatever else that would form, it costs 0.38 eV less.", "At a charge of +4 the defect can capture an electron from the conduction-band bottom, which frees 0.56 eV. The atoms then move, by 2.3 amu^½ Å in mass-weighted distance, and give 0.07 eV to phonons, so the emission peaks at 0.49 eV. Of that relaxation, 0.02 eV is the correction for the cell's size, mostly for the ions' polarisation beyond it. The motion and its forces are only those within the cell. They relax too little within the cell for the phonons' energy to be told from noise, but by a classical estimate the band is 0.14 eV wide at half its height at 300 K. As it came, that energy is 13 meV, for a Huang–Rhys factor of 5.3, which is only for information. The two states' parabolas cross 0.85 eV up, which is the classical barrier to capture without light. Any error in HSE06's gap passes into these energies. This isn't the light of a transition within Ta's own d or f shells, which wasn't calculated. With so little relaxation the barrier can't be told from noise either. In our tests of an earlier version of this method in GaN, emission peaks were 0.15 to 0.9 eV too low, or 4 to 26% of its gap.", "Where Ta has a partly filled d or f shell, its levels are less sure, since r²SCAN misplaces such a shell. The spin isn't settled, since in the first supercell, with one unpaired electron the charge of +2 lies only about 0.01 eV higher than with three. That near the valence-band top, and at so high a charge, (+5/+4) and (+4/+3) may not lie in the gap at all, given the error of the correction for the cell's size. At a charge of +5 the correction for the cell's size is 0.9 eV. It takes the charge as a point, and hasn't been tested here at so high a charge, so what rests on that state is less sure than usual.", "These further numbers aren't settled. By r²SCAN+rVV10's own states, at +5, +4, +3, +2, +1, 0, −1, −2 and −3, (+1/0) lies 0.14 eV inside the conduction band.", "These numbers aren't settled, and are only for information. With the Fermi level at the valence-band top, the formation energy came out at 2.86 eV or less at a charge of 0. A bound isn't a run's energy, but that of the next charge with a weakly bound carrier added.", "With the Fermi level at the valence-band top, the formation energy is 5.12 eV at a charge of −2 and 5.88 eV at −3. By these runs those charges are never stable, and in a larger cell the defect may not keep them.", "The level (+5/+4) lies inside r²SCAN's own valence band, and would leave the gap if it moved with that edge to HSE06's. The charges +4 and +2 are stable by 0.10 eV at most, which is within this method's error, so they may not all be stable.", "The chemical potentials rest on energies at 0 K in r²SCAN+rVV10, by our DFT code, of the elements, the host and any competing phases, each relaxed within its symmetry and searched for lower magnetic states in small cells. Those phases were picked from lists of known and predicted crystals by earlier calculations and learned potentials' estimates, so one may have been missed. Unmeasured cells that seem to be only the host with a little of the guest weren't counted.", "The potentials depend on a compound of which our lists have no measured structure. If it isn't really so stable, the defect would usually cost less."], "on HSE06": ["Our DFT code then relaxed the perfect cell and 14 of the defect's structures in HSE06, on the same lattice but without dispersion forces. The perfect cell's atoms moved by up to 0.03 Å, which gained 0.03 eV, and the defect's structures were given the same moves beforehand. The valence-band top and the gap of 0.86 eV are HSE06's by our DFT code for the crystal's own cell, whose atoms were relaxed likewise, but on a k-mesh and with its symmetry kept. That widened the gap by 0.02 eV.", "At each structure's end our DFT code searched for a lower electronic state, with the net spin free. The atoms were held in that search, so it can miss a state that is lower only once they have moved. For the states that count it found none more than 0.03 eV lower.", "With r²SCAN+rVV10, VASP also relaxed the states that are stable or nearly so in a larger supercell, of 95 atoms whose images lie 15.2 Å apart, and corrected them likewise. That changed their energies by +0.04 eV at +5, +0.15 eV at +4, +0.05 eV at +3, −0.05 eV at +2, +0.09 eV at +1 and +0.07 eV at 0. In that cell they and the perfect crystal were last relaxed with four k-points in place of one, which by itself changed their energies by up to 0.19 eV. HSE06 wasn't run in that cell, and its energies at those charges are given the same changes. A still larger cell might move a level by up to as much again, either way. Any other charge takes the change of the nearest one that was repeated.", "As the Fermi level rises through the gap, the defect's charge goes from +5 to +4, then +3, then +2, then +1, then 0. (+5/+4) lies 0.16 eV above the valence-band top and 0.70 eV below the conduction-band bottom. (+4/+3) lies 0.30 eV above the valence-band top and 0.56 eV below the conduction-band bottom. (+3/+2) lies 0.64 eV above the valence-band top and 0.22 eV below the conduction-band bottom. (+2/+1) lies 0.82 eV above the valence-band top and 0.05 eV below the conduction-band bottom. (+1/0) isn't settled: at a charge of 0, a further electron may well be held like the one before it, but this method can't show by how much. It isn't known whether the defect can turn negative.", "Counting from the valence-band top, the study from r²SCAN+rVV10's energies, in HSE06's gap of 0.84 eV on r²SCAN's structure, has (+5/+4) at 0.17 eV; (+4/+3) at 0.28 eV; (+3/+2) at 0.61 eV; (+2/+1) at 0.81 eV; (+1/0) not settled.", "At a charge of +3, with two unpaired electrons and 65% of the atoms' spin on one Ta, it has 6 Te at 2.83 to 2.88 Å. At a charge of +4, with one unpaired electron and 67% of the atoms' spin on one Ta, it has 6 Te at 2.80 to 2.86 Å. At a charge of +2, with three unpaired electrons and 58% of the atoms' spin on one Ta, it has 6 Te at 2.83 to 2.94 Å and 1 Bi at 3.14 Å. At a charge of +5, it has 6 Te at 2.69 to 3.07 Å. At a charge of +1, with two unpaired electrons and 61% of the atoms' spin on one Ta, it has 6 Te at 2.78 to 3.08 Å and 1 Bi at 2.85 Å.", "At a charge of −1 it can rearrange, but the best such structure that was found misses being stable by 0.31 eV where it comes nearest: it has 4 Te at 2.63 to 2.91 Å and 3 Bi at 2.91 to 3.00 Å, and one Te atom has moved 0.7 Å off its site.", "The defect's own relaxation in HSE06 gained 0.04 eV at +5, 0.03 eV at +4, 0.02 eV at +3, 0.02 eV at +2, 0.03 eV at +1, 0.03 eV at 0, 0.06 eV at −1, 0.05 eV at −2 and 0.05 eV at −3.", "At a charge of +4 the defect can capture an electron from the conduction-band bottom, which frees 0.56 eV. The atoms then move, by 2.4 amu^½ Å in mass-weighted distance, and give 0.08 eV to phonons, so the emission peaks at 0.49 eV. They relax too little within the cell for the phonons' energy to be told from noise, but by a classical estimate the band is 0.15 eV wide at half its height at 300 K. As it came, that energy is 15 meV, for a Huang–Rhys factor of 5.2, which is only for information. The two states' parabolas cross 0.78 eV up, which is the classical barrier to capture without light. Any error in HSE06's gap passes into these energies. This isn't the light of a transition within Ta's own d or f shells, which wasn't calculated. With so little relaxation the barrier can't be told from noise either. This hybrid's light, as it's calculated here, wasn't checked against measurement.", "Where Ta has a partly filled d or f shell, its levels are less sure, since its starting structures and spins come from semilocal functionals, and a hybrid too can misplace such a shell. That near the valence-band top, and at so high a charge, (+5/+4) may not lie in the gap at all, given the error of the correction for the cell's size. At a charge of +5 the correction for the cell's size is 0.5 eV. It takes the charge as a point, and hasn't been tested here at so high a charge, so what rests on that state is less sure than usual.", "These further numbers aren't settled. By HSE06's own states, at +5, +4, +3, +2, +1, 0, −1, −2 and −3, (+1/0) lies 0.18 eV inside the conduction band.", "The charges +4 and +2 are stable by 0.09 eV at most, which is within this method's error, so they may not all be stable."], "on DD-RSH-CAM": ["Our DFT code then relaxed the perfect cell and 14 of the defect's structures in DD-RSH-CAM, on the same lattice but without dispersion forces. The perfect cell's atoms hardly moved. The valence-band top and the gap of 0.70 eV are DD-RSH-CAM's by our DFT code for the crystal's own cell, whose atoms were relaxed likewise, but on a k-mesh and with its symmetry kept. That hardly changed the gap. DD-RSH-CAM's share of exact exchange falls from 100% at short range to 4% at long range, which is the inverse of the crystal's electronic permittivity, and is half way between at 0.4 Å.", "At each structure's end our DFT code searched for a lower electronic state, with the net spin free. The atoms were held in that search, so it can miss a state that is lower only once they have moved. For the states that count it found none more than 0.03 eV lower.", "With r²SCAN+rVV10, VASP also relaxed the states that are stable or nearly so in a larger supercell, of 95 atoms whose images lie 15.2 Å apart, and corrected them likewise. That changed their energies by +0.04 eV at +5, +0.15 eV at +4, +0.05 eV at +3, −0.05 eV at +2, +0.09 eV at +1 and +0.07 eV at 0. In that cell they and the perfect crystal were last relaxed with four k-points in place of one, which by itself changed their energies by up to 0.19 eV. DD-RSH-CAM wasn't run in that cell, and its energies at those charges are given the same changes. A still larger cell might move a level by up to as much again, either way. Any other charge takes the change of the nearest one that was repeated.", "As the Fermi level rises through the gap, the defect's charge goes from +4 to +3, then +2, then +1, then 0. (+4/+3) lies 0.13 eV above the valence-band top and 0.56 eV below the conduction-band bottom. (+3/+2) lies 0.45 eV above the valence-band top and 0.24 eV below the conduction-band bottom. (+2/+1) lies 0.68 eV above the valence-band top and 0.02 eV below the conduction-band bottom. (+1/0) isn't settled: at a charge of 0, a further electron may well be held like the one before it, but this method can't show by how much. It isn't known whether the defect can turn negative.", "Counting from the valence-band top, the study from r²SCAN+rVV10's energies, in HSE06's gap of 0.8 eV, has (+5/+4) at 0.17 eV; (+4/+3) at 0.28 eV; (+3/+2) at 0.61 eV; (+2/+1) at 0.81 eV; (+1/0) not settled. That puts (+5/+4) 0.68 eV, (+4/+3) 0.56 eV, (+3/+2) 0.24 eV and (+2/+1) 0.03 eV below HSE06's conduction-band bottom.", "At a charge of +3, with two unpaired electrons and 64% of the atoms' spin on one Ta, it has 6 Te at 2.83 to 2.88 Å. At a charge of +4, with one unpaired electron and 67% of the atoms' spin on one Ta, it has 6 Te at 2.81 to 2.87 Å. At a charge of +2, with three unpaired electrons and 57% of the atoms' spin on one Ta, it has 6 Te at 2.83 to 2.94 Å and 1 Bi at 3.14 Å. At a charge of +1, with two unpaired electrons and 60% of the atoms' spin on one Ta, it has 6 Te at 2.78 to 3.07 Å and 1 Bi at 2.87 Å.", "At a charge of −1 it can rearrange, but the best such structure that was found misses being stable by 0.39 eV where it comes nearest: it has 4 Te at 2.63 to 2.87 Å and 3 Bi at 2.92 to 3.06 Å, and one Te atom has moved 0.7 Å off its site.", "The defect's own relaxation in DD-RSH-CAM gained 0.01 eV at +5, 0.01 eV at +4, 0.01 eV at +3, 0.01 eV at +2, 0.01 eV at +1, 0.01 eV at 0, 0.01 eV at −1, 0.01 eV at −2 and 0.01 eV at −3.", "At a charge of +2 the defect can capture a hole from the valence-band top, which frees 0.45 eV. The atoms then move, by 6.6 amu^½ Å in mass-weighted distance, and give 0.28 eV to phonons, so the emission peaks at 0.17 eV. Of that relaxation, 0.11 eV is the correction for the cell's size, mostly for the ions' polarisation beyond it. The motion and its forces are only those within the cell. By the forces that set off that motion, the phonons' mean energy is 7 meV, and so the Huang–Rhys factor is 38. That makes the band 0.11 eV wide at half its height in the cold, and 0.28 eV at 300 K. The two states' parabolas cross 0.03 eV up, which is the classical barrier to capture without light. Any error in DD-RSH-CAM's gap passes into these energies. Stiff modes rule the phonons' mean energy, so the Huang–Rhys factor is a lower bound. This isn't the light of a transition within Ta's own d or f shells, which wasn't calculated. By these energies so much of what the capture frees goes to phonons that it would hardly give light, so its peak and width are only for information. This hybrid's light, as it's calculated here, wasn't checked against measurement.", "Where Ta has a partly filled d or f shell, its levels are less sure, since its starting structures and spins come from semilocal functionals, and a hybrid too can misplace such a shell. That near the valence-band top, and at so high a charge, (+4/+3) may not lie in the gap at all, given the error of the correction for the cell's size.", "These further numbers aren't settled. By DD-RSH-CAM's own states, at +5, +4, +3, +2, +1, 0, −1, −2 and −3, (+1/0) lies 0.16 eV inside the conduction band.", "The charge +2 is stable by only 0.12 eV, which is within this method's error, so it may not be stable at all."]}, "run_times": ["HSE06 single point, with a search for lower states, in our DFT code, 2 runs (50 to 51 atoms): 195 to 730 s each on 8 vCPUs (AMD EPYC, Intel Xeon).", "HSE06 relaxation, with a search for lower states, in our DFT code (50 atoms): 16 s on one H200.", "HSE06 band edges of the host in our DFT code, 2 runs (5 atoms): 8 to 13 s each on 16 vCPUs (AMD EPYC, Intel Xeon).", "HSE06 relaxation of the host's own cell in our DFT code (5 atoms): 56 s on 8 vCPUs (Intel Xeon).", "HSE06 relaxation, with a search for lower states, in our DFT code, 14 runs (51 atoms): 370 to 6,836 s each on 8 vCPUs (AMD EPYC, Intel Xeon).", "DD-RSH-CAM single point, with a search for lower states, in our DFT code, 2 runs (50 to 51 atoms): 228 to 809 s each on 8 vCPUs (AMD EPYC).", "DD-RSH-CAM relaxation, with a search for lower states, in our DFT code, 15 runs (50 to 51 atoms): 136 to 2,814 s each on 8 vCPUs (AMD EPYC, Intel Xeon).", "DD-RSH-CAM band edges of the host in our DFT code (5 atoms): 8 s on 16 vCPUs (AMD EPYC).", "DD-RSH-CAM relaxation of the host's own cell in our DFT code (5 atoms): 15 s on 8 vCPUs (AMD EPYC).", "HSE06 single point of a reference in our DFT code (1 atoms): 13 s on 8 vCPUs (AMD EPYC).", "r²SCAN+rVV10 single point, with a search for lower states, in our DFT code, 6 runs (50 to 51 atoms): 40 to 241 s each on 8 vCPUs (AMD EPYC, Intel Xeon).", "r²SCAN+rVV10 single point of a reference in our DFT code (1 atoms): 6 s on 8 vCPUs (Intel Xeon).", "G₀W₀ of the host in our DFT code (5 atoms): 32 s on 16 vCPUs (Intel Xeon).", "G₀W₀ of a doped supercell in our DFT code (51 atoms): 91 s on 16 vCPUs (AMD EPYC)."]}